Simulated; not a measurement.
{"formula": "ZnGaAsS", "space_group": "R3m", "property": "Seebeck coefficient against doping and temperature", "of": {"carriers": "electrons"}, "method": {"name": "Boltzmann equation at a constant relaxation time, on r²SCAN's bands with spin–orbit coupling", "program": "The DFT code and BoltzTraP2 26.3.1", "known_error": "In our only tests with gaps over 1 eV in r²SCAN, on three oxides and TiCoSb, whose gaps reach 2.2 eV, it fell short of all 14 measured coefficients, typically by a third."}, "notes": ["BoltzTraP2 interpolated the bands from 163 k-points that symmetry leaves distinct, and misses further points near the edges by about 1 meV.", "Each mass is that of one parabolic band with as many electrons and the same conductivity or Seebeck coefficient.", "The values without an axis are for grains of all orientations side by side.", "While one sign of carrier conducts, the coefficient depends on how the relaxation time changes with energy, and not on its length. The second set of values has scattering in proportion to the density of states, which in doped crystals missed measurements by more, nearly always falling short, and sometimes had the wrong sign.", "Doping only moves the Fermi level in the static crystal's bands, which is crude at 10²¹ per cm³. Phonon drag and polarons are left out, and whether the crystal can be so doped or so heated isn't calculated.", "The remaining notes are on the crystal's structure and ground state.", "The gap in r²SCAN is typically 20 to 30% too narrow, by our tests."], "caution": "Some of these results are doubtful; see the notes after them.", "values": {"net_doping_per_cm3": [1e+18, 1e+19, 1e+20, 1e+21], "seebeck_coefficient_microvolt_per_K": {"300 K": [-238, -86, -36, null], "600 K": [-332, -155, -81, null], "900 K": [-404, -222, -131, null]}, "seebeck_coefficient_with_scattering_by_density_of_states_microvolt_per_K": {"300 K": [-185, -47, 22, null], "600 K": [-269, -97, 16, null], "900 K": [-323, -139, -2, null]}, "seebeck_coefficient_by_axis_microvolt_per_K": {"a": {"300 K": [-236, -85, -37, null], "600 K": [-330, -154, -83, null], "900 K": [-404, -222, -135, null]}, "c": {"300 K": [-240, -88, -34, null], "600 K": [-334, -157, -77, null], "900 K": [-404, -220, -123, null]}}, "conductivity_over_relaxation_time_1e18_per_ohm_m_s": {"300 K": [0.2, 1.7, 11, null], "600 K": [0.17, 1.6, 11, null], "900 K": [0.15, 1.4, 10, null]}, "conductivity_over_relaxation_time_by_axis_1e18_per_ohm_m_s": {"a": {"300 K": [0.19, 1.7, 11, null], "600 K": [0.17, 1.6, 11, null], "900 K": [0.15, 1.4, 10, null]}, "c": {"300 K": [0.2, 1.8, 12, null], "600 K": [0.18, 1.7, 11, null], "900 K": [0.16, 1.5, 11, null]}}, "undoped_seebeck_coefficient_microvolt_per_K": {"900 K": -389}, "undoped_seebeck_coefficient_with_scattering_by_density_of_states_microvolt_per_K": {"900 K": -750}, "undoped_seebeck_coefficient_by_axis_microvolt_per_K": {"a": {"900 K": -235}, "c": {"900 K": -802}}, "undoped_conductivity_over_relaxation_time_1e18_per_ohm_m_s": {"900 K": 0.0006}, "undoped_conductivity_over_relaxation_time_by_axis_1e18_per_ohm_m_s": {"a": {"900 K": 0.00066}, "c": {"900 K": 0.00049}}, "undoped_carriers_of_each_sign_per_cm3": {"900 K": 2900000000000000.0}, "fermi_level_above_the_conduction_band_bottom_eV": {"300 K": [0.0, 0.11, 0.41, null], "600 K": [-0.06, 0.09, 0.38, null], "900 K": [-0.16, 0.04, 0.34, null]}, "conductivity_mass_in_electron_masses": {"300 K": [0.14, 0.16, 0.25, null], "600 K": [0.16, 0.18, 0.26, null], "900 K": [0.18, 0.2, 0.27, null]}, "seebeck_mass_in_electron_masses": {"300 K": [0.13, 0.14, 0.26, null], "600 K": [0.14, 0.15, 0.3, null], "900 K": [0.17, 0.18, 0.36, null]}, "highest_power_factor_over_relaxation_time_1e10_W_per_m_K2_s": {"300 K": 4.0, "600 K": 16, "900 K": 37}, "doping_at_that_power_factor_per_cm3": {"300 K": 2e+20, "600 K": 2e+20, "900 K": 3e+20}, "seebeck_coefficient_at_that_power_factor_microvolt_per_K": {"300 K": -47, "600 K": -87, "900 K": -124}, "with_a_coefficient_of_at_least_100_microvolt_per_K": {"highest_power_factor_over_relaxation_time_1e10_W_per_m_K2_s": {"300 K": 1.4, "600 K": 4.0}, "doping_at_that_power_factor_per_cm3": {"300 K": 4e+18, "600 K": 3e+19}, "seebeck_coefficient_at_that_power_factor_microvolt_per_K": {"300 K": -137, "600 K": -101}}, "gap_of_these_bands_eV": 1.39}, "structure": {"cell": {"a": 3.922, "c": 19.163}, "sites": [["Zn", "3a", 0, 0, 0], ["Ga", "3a", 0, 0, 0.4974], ["As", "3a", 0, 0, 0.8732], ["S", "3a", 0, 0, 0.3748]], "relaxed_in": "r²SCAN", "starting_structure": "a calculated one, made by putting other elements into a structure from the Materials Project or the Crystallography Open Database and relaxing it with the learned potential PET-OMat"}, "ground_state": {"method": "r²SCAN", "program": "dft", "energy_above_hull_meV_per_atom": 40, "magnetic_order": "none"}, "notes_on_the_results": {"notes": ["The bands have a gap of 1.39 eV, against a gap of 1.49 eV without spin–orbit coupling.", "Within 0.3 eV of their bottom, the conduction bands have minima at Γ (one valley).", "The undoped values hang on the gap, and the coefficient above all on the assumption that electrons and holes have the same relaxation time. At 900 K they hold only for a perfect crystal, since a real one's defects can outnumber so few carriers. At 300 and 600 K the gap is too wide for the sums to give them.", "A null Seebeck coefficient at one doping is where the Fermi level would lie over 0.5 eV beyond the gap, which wasn't calculated.", "The highest power factor is sought among the dopings of 10¹⁷ to 10²¹ per cm³ that give the coefficient the carriers' own sign, and leave the Fermi level within 0.5 eV of the gap. At 300, 600 and 900 K it is still rising at one of those limits. At 300 and 600 K its coefficient is under 100 μV/K in size, so the carriers' own conduction of heat would leave a poor thermoelectric."]}, "run_times": {"this_property": ["r²SCAN+SOC single point with band energies, 4 runs (4 atoms, 108 k-points): from 10 s (bands at 16 k-points) to 17 s (bands at 70 k-points) on 4 vCPUs (AMD EPYC), summing to 54 s.", "BoltzTraP2, band interpolation and Boltzmann transport (4 atoms, 10 bands, 163 irreducible k-points): 18 s on 4 vCPUs (AMD EPYC).", "BoltzTraP2, band interpolation and search for valleys (4 atoms, 10 bands, 163 irreducible k-points): 18 s on 4 vCPUs (AMD EPYC).", "Together these used 6.0 vCPU-minutes."]}}